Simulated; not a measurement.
{"formula": "YSc2Mg9", "space_group": "R-3m", "property": "electric field gradients and quadrupole couplings", "method": {"name": "r²SCAN", "program": "dft", "known_error": "In our tests on 74 crystals, none a known magnet or with a U, 83 quadrupole couplings lay typically 10% from the measured ones, but small ones can be far off, and in four salts with nearly degenerate d orbitals Fe's Mössbauer splittings were mostly 1.6 to 3 times too large."}, "notes": ["The gradients are for atoms at rest. Vzz is the tensor's principal value of largest size. A coupling is the size of eQVzz/h, for the isotope's tabulated quadrupole moment Q (Stone, IAEA, INDC(NDS)-0833, 2021). A site's number counts its element's sites in the structure's order.", "The gradients are those of the magnetic state, whose order, uneven filling of the orbitals or slight distortion can give a site a gradient or an asymmetry that the structure's symmetry forbids. Where it makes a site's atoms differ, the largest is given. An NQR line leaves out the hyperfine field of that order, which would split it."], "caution": "Some of these results are doubtful; see the notes after them.", "structure": {"cell": {"a": 5.908, "c": 28.684}, "sites": [["Y", "3a", 0, 0, 0], ["Sc", "6c", 0, 0, 0.1453], ["Mg", "3b", 0, 0, 0.5], ["Mg", "6c", 0, 0, 0.3342], ["Mg", "18h", 0.1636, 0.8364, 0.2472]], "relaxed_in": "r²SCAN", "starting_structure": "a calculated one from the Alexandria database"}, "values": {"sites": {"Y": {"Vzz_1e21_V_per_m2": 0.21, "asymmetry": 0.0}, "Sc": {"Vzz_1e21_V_per_m2": 0.79, "asymmetry": 0.0, "Vzz_axis": "along c", "isotope": "45Sc", "quadrupole_coupling_size_MHz": 4.19, "highest_NQR_line_MHz": 0.897}, "Mg1": {"Vzz_1e21_V_per_m2": 0.06, "asymmetry": 0.0, "isotope": "25Mg", "quadrupole_coupling_size_MHz": 0.288, "highest_NQR_line_MHz": 0.086}, "Mg2": {"Vzz_1e21_V_per_m2": -0.36, "asymmetry": 0.0, "isotope": "25Mg", "quadrupole_coupling_size_MHz": 1.74, "highest_NQR_line_MHz": 0.523}, "Mg3": {"Vzz_1e21_V_per_m2": -0.18, "asymmetry": 0.56, "isotope": "25Mg", "quadrupole_coupling_size_MHz": 0.878, "highest_NQR_line_MHz": 0.25}}}, "ground_state": {"method": "r²SCAN", "program": "dft", "energy_above_hull_meV_per_atom": 56, "magnetic_order": "ferromagnetic", "kind_of_order_is_decided_in_this_method": false}, "notes_on_the_results": {"notes": ["At Y, Mg1, Mg2 and Mg3, a coarser mesh of k-points may change the gradient by up to a quarter, or by 0.04 × 10²¹ V/m² where it is small.", "The remaining notes are on the crystal's structure and ground state.", "The magnetic order is undecided, since the lowest states are too close to rank with confidence. DFT often gives a metal weak moments that the real one lacks, so this one's may not be real."]}, "run_times": {"this_property": ["r²SCAN single point with electric field gradients, 2 runs (12 atoms, spin-polarised): 24 s (338 k-points) and 43 s (864 k-points) on 16 vCPUs (AMD EPYC)."]}}